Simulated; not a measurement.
{"formula": "Sn3GeO8", "space_group": "Immm", "property": "point defect", "of": {"defect": "N on O's site", "site": ["O", "4h", 0, 0.2028, 0.5]}, "method": {"name": "HSE06 supercell at one k-point, with the atoms relaxed from where r²SCAN left them after a search in PBEsol, and corrected for its size, with r²SCAN's changes of energy in a larger supercell of 252 atoms", "program": "VASP 6.6.1, with our DFT code for the band gap and the permittivities, and pydefect 0.10.1 for the correction", "known_error": "Only two deep acceptors' levels were checked, which were 0.06 and 0.13 eV deeper than measured; those tests had no larger supercell and no relaxation in the hybrid."}, "notes": ["Only the nearest neighbours are listed, so longer bonds may be left out. An element's sites are numbered in the order in which the structure lists them.", "The remaining notes are on the crystal's structure and ground state.", "The gap of an oxide of Zn, Cd, In or tetravalent Sn in r²SCAN is often half the real one."], "caution": "Some of these results are doubtful; see the notes after them.", "structure": {"cell": {"a": 6.239, "b": 6.609, "c": 6.627}, "sites": [["Sn", "2a", 0, 0, 0], ["Sn", "4f", 0.2494, 0.5, 0], ["Ge", "2b", 0, 0.5, 0.5], ["O", "4g", 0, 0.3028, 0], ["O", "4h", 0, 0.2028, 0.5], ["O", "8m", 0.2675, 0, 0.1874]], "relaxed_in": "r²SCAN", "starting_structure": "an ordered model of a disordered alloy, made by putting other elements into a structure from the Materials Project or the Crystallography Open Database and relaxing it with the learned potential PET-OMat"}, "values": {"host_band_gap_eV": 2.89, "stable_charges": null, "transition_levels": [{"charges": "+3/+2", "above_valence_band_eV": 0.29, "below_conduction_band_eV": 2.6}, {"charges": "+2/0", "above_valence_band_eV": null, "below_conduction_band_eV": null}, {"charges": "0/-1", "above_valence_band_eV": 2.24, "below_conduction_band_eV": 0.66}], "capture_of_a_carrier": {"charge_before": -1, "captures": "hole", "zero_phonon_line_eV": 2.24, "relaxation_energy_eV": 1.11, "mean_phonon_energy_meV": 60, "huang_rhys_factor": 18.6, "classical_barrier_to_nonradiative_capture_eV": 0.28, "emission_peak_if_radiative_eV": 1.12, "emission_width_at_300_K_eV": 0.67}}, "ground_state": {"method": "r²SCAN", "program": "our DFT code", "energy_above_hull_meV_per_atom": 35, "magnetic_order": "none"}, "notes_on_the_results": {"notes": ["Charges from +3 to −1 were calculated, in a supercell of 96 atoms whose images lie 11.2 Å apart. There, at one mean-value k-point, away from Γ, VASP relaxed 43 defect structures with PBEsol, and then, with r²SCAN, the best at each charge that the defect held. A relaxation stops, often at its first step in the second functional, once it is predicted to gain under 4 meV more in the first or 8 meV in the second, and that gain is counted. One that runs out of steps may have up to 50 meV left. The size correction (after Kumagai and Oba) uses a static permittivity of 10.2 to 13.8 by axis. Each of three sites of O had its own search through the charges. The numbers here are for the site O2, on which the defect costs least in r²SCAN, to within 0.05 eV, at a charge of 0.", "VASP then relaxed the perfect cell and five of the defect's structures in HSE06, on the same lattice. The perfect cell's atoms moved by up to 0.01 Å, which gained 0.01 eV, and the defect's structures were given the same moves beforehand. The valence-band top is the perfect cell's highest level, moved by r²SCAN's step from its k-point to the true top. The gap of 2.89 eV is HSE06's by our DFT code on r²SCAN's structure, plus the 0.02 eV by which relaxing widened it at the cell's k-point. These values leave out spin–orbit coupling, which hardly changes the ground state's gap.", "The study in r²SCAN has these doubts. The closed shell at a charge of +1 came out unstable beside a stable open one, from whose structure it wasn't started. So a lower form or spin of it may have been missed, and its energy and levels aren't settled. The hybrid started only from its structures, so a level beside a charge of +1 isn't settled here either.", "With r²SCAN, VASP also relaxed the states that are stable or nearly so in a larger supercell, of 252 atoms whose images lie 14.6 Å apart, and corrected them likewise. That changed their energies by −0.01 eV at +3, 0.00 eV at +2, −0.01 eV at +1, 0.00 eV at 0 and −0.02 eV at −1. HSE06 wasn't run in that cell, and its energies at those charges are given the same changes.", "As the Fermi level rises through the gap, the defect's charge seems to go from +3 to +2, then 0, then −1. (+3/+2) lies 0.29 eV above the valence-band top and 2.60 eV below the conduction-band bottom. (+2/0) isn't settled, and came out 0.77 eV above the valence-band top and 2.12 eV below the conduction-band bottom. It takes more than one electron at once (negative U), and there the charge +1 lies 0.33 eV higher. (0/−1) lies 2.24 eV above the valence-band top and 0.66 eV below the conduction-band bottom.", "Counting from the valence-band top, the study from r²SCAN's energies, in HSE06's gap of 2.87 eV on r²SCAN's structure, has (+3/+2) at 0.35 eV; (+2/0) at 0.65 eV; (0/−1) at 2.32 eV. Not all of that study's levels are settled.", "At a charge of −1, it has 1 Ge at 1.87 Å and 2 Sn at 2.00 Å, where O had 1 Ge at 1.97 Å and 2 Sn at 2.06 Å. At a charge of 0, with one unpaired electron and 82% of the atoms' spin on one N, it has 1 Ge at 1.98 Å and 2 Sn at 2.12 Å, where O had 1 Ge at 1.97 Å and 2 Sn at 2.06 Å. At a charge of +2, with one unpaired electron and 63% of the atoms' spin on one N, it has 1 O at 1.38 Å, 1 Ge at 2.06 Å and 1 Sn at 2.16 Å, where O had 1 Ge at 1.97 Å and 2 Sn at 2.06 Å (of which 1 Sn is now 2.44 Å away), and lies 0.4 Å off the site, and one O atom has moved 1.4 Å towards the defect's site. At a charge of +3, it has 1 O at 1.23 Å, 1 Ge at 2.03 Å and 1 Sn at 2.23 Å, where O had 1 Ge at 1.97 Å and 2 Sn at 2.06 Å (of which 1 Sn is now 2.76 Å away), and lies 0.4 Å off the site, and one O atom has moved 1.7 Å towards the defect's site.", "The defect's own relaxation in HSE06 gained 0.07 eV at +3, 0.05 eV at +2, 0.02 eV at +1, 0.01 eV at 0 and 0.01 eV at −1.", "At a charge of −1 the defect can capture a hole from the valence-band top, which frees 2.24 eV. The atoms then move, by 2.2 amu^½ Å in mass-weighted distance, and give 1.11 eV to phonons, so the emission peaks at 1.12 eV. Of that relaxation, 0.32 eV is the correction for the cell's size, mostly for the ions' polarisation beyond it. The motion and its forces are only those within the cell. By the forces that set off that motion, the phonons' mean energy is 60 meV, and so the Huang–Rhys factor is 19. That makes the band 0.61 eV wide at half its height in the cold, and 0.67 eV at 300 K. The two states' parabolas cross 0.28 eV up, which is the classical barrier to capture without light. Any error in HSE06's gap passes into these energies. Stiff modes rule the phonons' mean energy, so the Huang–Rhys factor is a lower bound. In our one test, HSE06 put the emission of C in GaN 0.6 eV too low.", "That near the valence-band top, and at so high a charge, (+3/+2) may not lie in the gap at all, given the error of the correction for the cell's size.", "The levels on the other sites are only for information, and are from r²SCAN's energies in the first supercell, counted from HSE06's valence-band top. On O3 it costs 0.04 eV more in mid-gap, and has (+1/0) at 0.09 eV; (0/−1) at 2.56 eV. On O1 it costs 0.27 eV more in mid-gap, and has (+1/0) at 0.12 eV; (0/−1) at 2.53 eV.", "In the study in r²SCAN, the last hole at a charge of +3 is bound hardly more deeply, if at all, than one that traps itself in the perfect crystal, which gains 0.24 eV with its self-interaction avoided. So it may belong or pass to the host, and that charge may not be stable. HSE06 often makes so wide a gap too narrow, by a few tenths of an eV or, in the widest, by over 2 eV, so levels may lie further from one edge or both than is given, and one just inside the true gap may be missed."]}, "run_times": {"this_property": ["Our DFT code, r²SCAN single point (12 atoms, 4×4×4 k-mesh): 4 s on 4 vCPUs (AMD EPYC).", "Our DFT code, HSE06 single point (12 atoms, 4×4×4 k-mesh): 16 s on 16 vCPUs (AMD EPYC).", "Our DFT code, r²SCAN single point with band energies (12 atoms, 5×5×5 k-mesh, bands at 4 k-points): 7 s on 4 vCPUs (AMD EPYC).", "Our DFT code, r²SCAN DFPT Γ-point phonons, permittivity and Born charges with their ground state (12 atoms, 108 k-points, further k-points of its own for the field's response): 29 s on 16 vCPUs (AMD EPYC).", "pydefect, finite-size charge corrections, 52 runs: 2 to 3 s each on 4 vCPUs, summing to 1.8 min.", "Its runs, timed or not, include those on the perfect crystal, and the semilocal search for the defect's structures."]}}